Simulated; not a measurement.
{"formula": "C14H10F4N2O4", "space_group": "P-1", "property": "electric field gradients and quadrupole couplings", "method": {"name": "r²SCAN+rVV10", "program": "dft", "known_error": "In our tests on 74 crystals, 83 quadrupole couplings of various elements lay typically 10% from the measured ones, and within 25% four times in five, though small ones can be far off."}, "notes": ["The gradients are for atoms at rest. Vzz is the tensor's principal value of largest size. A coupling is the size of eQVzz/h, for the isotope's tabulated quadrupole moment Q (Stone, IAEA, INDC(NDS)-0833, 2021). A site's number counts its element's sites in the structure's order.", "Our tests had no ²H, and no ¹⁴N in a molecule. Where water or a CH₃, NH₃ or NH₄ group turns, a measured coupling is an average, and can be far smaller.", "The remaining notes are on the crystal's structure and ground state.", "In a crystal of molecules, the gap in r²SCAN+rVV10 was typically 35 to 45% narrower than by G₀W₀ in our tests."], "caution": "Some of these results are doubtful; see the notes after them.", "structure": {"cell": {"a": 7.542, "b": 8.881, "c": 11.488, "alpha": 93.74, "beta": 106.55, "gamma": 117.23}, "sites": [["C", "2i", 0.085, 0.2714, 0.0147], ["C", "2i", 0.1006, 0.2003, 0.1182], ["C", "2i", 0.206, 0.9279, 0.5869], ["C", "2i", 0.2025, 0.374, 0.8388], ["C", "2i", 0.2098, 0.2817, 0.9428], ["C", "2i", 0.2267, 0.66, 0.6233], ["C", "2i", 0.2371, 0.7806, 0.5494], ["C", "2i", 0.2411, 0.1369, 0.1553], ["C", "2i", 0.2614, 0.072, 0.2729], ["C", "2i", 0.2763, 0.5047, 0.4817], ["C", "2i", 0.2919, 0.6249, 0.4077], ["C", "2i", 0.3295, 0.6047, 0.2888], ["C", "2i", 0.3471, 0.215, 0.9779], ["C", "2i", 0.3624, 0.1439, 0.0821], ["H", "2i", 0.036, 0.8827, 0.5651], ["H", "2i", 0.2201, 0.3832, 0.6777], ["H", "2i", 0.2012, 0.6724, 0.7108], ["H", "2i", 0.2664, 1.0293, 0.5372], ["H", "2i", 0.1851, 0.5679, 0.2091], ["H", "2i", 0.2739, 0.8793, 0.3425], ["H", "2i", 0.2877, 0.3917, 0.4528], ["H", "2i", 0.2827, 0.9806, 0.6875], ["H", "2i", 0.4557, 0.7261, 0.2824], ["H", "2i", 0.3742, 0.5048, 0.282], ["O", "2i", 0.1916, 0.5062, 0.8506], ["O", "2i", 0.2115, 0.3015, 0.7384], ["O", "2i", 0.2694, 0.9278, 0.2621], ["O", "2i", 0.2683, 0.1505, 0.3665], ["N", "2i", 0.2441, 0.523, 0.5888], ["N", "2i", 0.2703, 0.7612, 0.4425], ["F", "2i", 0.0271, 0.8097, 0.8189], ["F", "2i", 0.0564, 0.6755, 0.016], ["F", "2i", 0.4725, 0.223, 0.9147], ["F", "2i", 0.5017, 0.0876, 0.1129]], "relaxed_in": "r²SCAN+rVV10", "starting_structure": "a measured one from the Crystallography Open Database"}, "values": {"sites": {"C1": {"Vzz_1e21_V_per_m2": 3.54, "asymmetry": 0.85}, "C2": {"Vzz_1e21_V_per_m2": 3.99, "asymmetry": 0.67}, "C3": {"Vzz_1e21_V_per_m2": 1.12, "asymmetry": 0.62}, "C4": {"Vzz_1e21_V_per_m2": 3.16, "asymmetry": 0.68}, "C5": {"Vzz_1e21_V_per_m2": 1.14, "asymmetry": 0.28}, "C6": {"Vzz_1e21_V_per_m2": 2.84, "asymmetry": 0.84}, "C7": {"Vzz_1e21_V_per_m2": 3.38, "asymmetry": 0.62}, "C8": {"Vzz_1e21_V_per_m2": 1.2, "asymmetry": 0.3}, "C9": {"Vzz_1e21_V_per_m2": 3.17, "asymmetry": 0.61}, "C10": {"Vzz_1e21_V_per_m2": 2.61, "asymmetry": 0.86}, "C11": {"Vzz_1e21_V_per_m2": 3.32, "asymmetry": 0.66}, "C12": {"Vzz_1e21_V_per_m2": 1.07, "asymmetry": 0.1}, "C13": {"Vzz_1e21_V_per_m2": 3.64, "asymmetry": 0.8}, "C14": {"Vzz_1e21_V_per_m2": 3.76, "asymmetry": 0.71}, "H1": {"Vzz_1e21_V_per_m2": 2.73, "asymmetry": 0.04, "isotope": "2H", "quadrupole_coupling_size_MHz": 0.189, "highest_NQR_line_MHz": 0.144}, "H2": {"Vzz_1e21_V_per_m2": 1.81, "asymmetry": 0.19, "isotope": "2H", "quadrupole_coupling_size_MHz": 0.125, "highest_NQR_line_MHz": 0.1}, "H3": {"Vzz_1e21_V_per_m2": 2.71, "asymmetry": 0.06, "isotope": "2H", "quadrupole_coupling_size_MHz": 0.187, "highest_NQR_line_MHz": 0.143}, "H4": {"Vzz_1e21_V_per_m2": 2.72, "asymmetry": 0.04, "isotope": "2H", "quadrupole_coupling_size_MHz": 0.188, "highest_NQR_line_MHz": 0.143}, "H5": {"Vzz_1e21_V_per_m2": 2.69, "asymmetry": 0.04, "isotope": "2H", "quadrupole_coupling_size_MHz": 0.186, "highest_NQR_line_MHz": 0.141}, "H6": {"Vzz_1e21_V_per_m2": 1.6, "asymmetry": 0.19, "isotope": "2H", "quadrupole_coupling_size_MHz": 0.111, "highest_NQR_line_MHz": 0.088}, "H7": {"Vzz_1e21_V_per_m2": 2.65, "asymmetry": 0.09, "isotope": "2H", "quadrupole_coupling_size_MHz": 0.183, "highest_NQR_line_MHz": 0.141}, "H8": {"Vzz_1e21_V_per_m2": 2.78, "asymmetry": 0.04, "isotope": "2H", "quadrupole_coupling_size_MHz": 0.192, "highest_NQR_line_MHz": 0.146}, "H9": {"Vzz_1e21_V_per_m2": 2.81, "asymmetry": 0.04, "isotope": "2H", "quadrupole_coupling_size_MHz": 0.194, "highest_NQR_line_MHz": 0.148}, "H10": {"Vzz_1e21_V_per_m2": 2.82, "asymmetry": 0.04, "isotope": "2H", "quadrupole_coupling_size_MHz": 0.195, "highest_NQR_line_MHz": 0.148}, "O1": {"Vzz_1e21_V_per_m2": -15.1, "asymmetry": 0.02, "isotope": "17O", "quadrupole_coupling_size_MHz": 9.34, "highest_NQR_line_MHz": 2.8}, "O2": {"Vzz_1e21_V_per_m2": 12.2, "asymmetry": 0.22, "isotope": "17O", "quadrupole_coupling_size_MHz": 7.54, "highest_NQR_line_MHz": 2.24}, "O3": {"Vzz_1e21_V_per_m2": 12.3, "asymmetry": 0.04, "isotope": "17O", "quadrupole_coupling_size_MHz": 7.59, "highest_NQR_line_MHz": 2.28}, "O4": {"Vzz_1e21_V_per_m2": -14.7, "asymmetry": 0.09, "isotope": "17O", "quadrupole_coupling_size_MHz": 9.1, "highest_NQR_line_MHz": 2.73}, "N1": {"Vzz_1e21_V_per_m2": -8.79, "asymmetry": 0.49, "Vzz_axis": "at 59° to its shortest bond (to C)", "isotope": "14N", "quadrupole_coupling_size_MHz": 4.34, "highest_NQR_line_MHz": 3.79}, "N2": {"Vzz_1e21_V_per_m2": -7.96, "asymmetry": 0.26, "Vzz_axis": "at 60° to its shortest bond (to C)", "isotope": "14N", "quadrupole_coupling_size_MHz": 3.93, "highest_NQR_line_MHz": 3.21}, "F1": {"Vzz_1e21_V_per_m2": 28.7, "asymmetry": 0.19}, "F2": {"Vzz_1e21_V_per_m2": 28.9, "asymmetry": 0.19}, "F3": {"Vzz_1e21_V_per_m2": 28.9, "asymmetry": 0.19}, "F4": {"Vzz_1e21_V_per_m2": 28.8, "asymmetry": 0.17}}}, "ground_state": {"method": "r²SCAN+rVV10", "program": "dft", "energy_above_hull_meV_per_atom": 303, "magnetic_order": "none"}, "notes_on_the_results": {"notes": ["By Löwdin's projections, N1's p orbital along the axis of Vzz holds 1.55 electrons, and the two across it 1.15 each on average; N2's p orbital along the axis of Vzz holds 1.54 electrons, and the two across it 1.17 each on average. These counts move charge from anions to cations, so they compare only between sites with like neighbours, and to about 0.03 electron. In our tests such counts followed large changes of a gradient, but not always those of about 10%.", "Where the asymmetry is near 1, Vzz's sign and axis say little.", "The remaining notes are on the crystal's structure and ground state.", "Its volume ends 10% smaller than in the measured structure from which it began. The calculation leaves out thermal and zero-point expansion."]}, "run_times": {"this_property": ["r²SCAN+rVV10 single point with electric field gradients (68 atoms, 80 k-points): 48 s on 16 vCPUs (Intel Xeon).", "r²SCAN+rVV10 single point (68 atoms, 80 k-points): 91 s on 16 vCPUs (Intel Xeon).", "Together these used 37 vCPU-minutes."]}}